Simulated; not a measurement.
{"formula": "KHF2", "space_group": "I4/mcm", "property": "infrared spectrum", "method": {"name": "r²SCAN, from the harmonic vibrations at Γ and the Born charges", "program": "dft", "known_error": "In our tests of r²SCAN on 200 measured infrared and Raman lines of 41 crystals, half of the frequencies were within 1.6% and nine in ten within 7%, soft ones worst, but no intensity was compared with a measurement."}, "notes": ["Only a few kinds of bond are examined in naming a mode's motion, so it may also stretch others.", "The lines are at their harmonic, transverse frequencies. Stability away from Γ wasn't calculated. Intensities are areas, averaged over directions and for a mole of the formula as it's written. A relative one has the largest as 100, and is null where symmetry forbids the line. Brackets give the direction of the field that is absorbed. Only the main shares of the kinetic energy are given.", "The remaining notes are on the crystal's structure and ground state.", "The gap of a halide in r²SCAN is typically 25 to 35% too narrow, by our tests."], "caution": "Some of these results are doubtful; see the notes after them.", "values": {"infrared_active_lines": 6, "strongest_line_cm-1": 1368, "its_intensity_km_per_mol": 2969, "total_intensity_km_per_mol": 4782, "highest_polar_longitudinal_frequency_cm-1": 1700, "lines": [{"frequency_cm-1": 100, "symmetry": "Eg", "relative_intensity": null, "raman_active": true, "kinetic_energy": "K 53%, F 47%"}, {"frequency_cm-1": 120, "symmetry": "B1u", "relative_intensity": null, "raman_active": false, "kinetic_energy": "F 97%", "motion": "shifts HF₂ groups"}, {"frequency_cm-1": 137, "symmetry": "Eu (⊥ c)", "relative_intensity": 4, "raman_active": false, "kinetic_energy": "F 68%, K 31%", "motion": "shifts HF₂ groups"}, {"frequency_cm-1": 149, "symmetry": "A2g", "relative_intensity": null, "raman_active": false, "kinetic_energy": "K 65%, F 35%"}, {"frequency_cm-1": 155, "symmetry": "Eg", "relative_intensity": null, "raman_active": true, "kinetic_energy": "F 53%, K 47%"}, {"frequency_cm-1": 155, "symmetry": "B1g", "relative_intensity": null, "raman_active": true, "kinetic_energy": "F 100%", "motion": "turns HF₂ groups"}, {"frequency_cm-1": 164, "symmetry": "A2u (∥ c)", "relative_intensity": 2, "raman_active": false, "kinetic_energy": "K 50%, F 49%"}, {"frequency_cm-1": 188, "symmetry": "Eu (⊥ c)", "relative_intensity": 2, "raman_active": false, "kinetic_energy": "F 79%, K 19%", "motion": "shifts HF₂ groups"}, {"frequency_cm-1": 209, "symmetry": "A2g", "relative_intensity": null, "raman_active": false, "kinetic_energy": "F 65%, K 35%", "motion": "turns HF₂ groups"}, {"frequency_cm-1": 640, "symmetry": "A1g", "relative_intensity": null, "raman_active": true, "kinetic_energy": "F 100%", "motion": "stretches H–F symmetrically"}, {"frequency_cm-1": 649, "symmetry": "B2g", "relative_intensity": null, "raman_active": true, "kinetic_energy": "F 100%", "motion": "stretches H–F symmetrically"}, {"frequency_cm-1": 1213, "symmetry": "Eu (⊥ c)", "relative_intensity": 48, "raman_active": false, "kinetic_energy": "H 98%", "motion": "bends HF₂ groups"}, {"frequency_cm-1": 1236, "symmetry": "A2u (∥ c)", "relative_intensity": 4, "raman_active": false, "kinetic_energy": "H 98%", "motion": "bends HF₂ groups"}, {"frequency_cm-1": 1287, "symmetry": "B1u", "relative_intensity": null, "raman_active": false, "kinetic_energy": "H 97%", "motion": "bends HF₂ groups"}, {"frequency_cm-1": 1368, "symmetry": "Eu (⊥ c)", "relative_intensity": 100, "raman_active": false, "kinetic_energy": "H 98%", "motion": "stretches H–F antisymmetrically"}]}, "structure": {"cell": {"a": 5.615, "c": 6.731}, "sites": [["K", "4a", 0, 0, 0.25], ["H", "4d", 0, 0.5, 0], ["F", "8h", 0.1434, 0.6434, 0]], "relaxed_in": "r²SCAN", "starting_structure": "a measured one from the Crystallography Open Database"}, "measured": ["The measured highest infrared-active phonon that isn't an LO mode is 1450 cm⁻¹, between 90 and 293 K, by infrared spectroscopy, on a single crystal (Coté and Thompson, 1951).", "A measured frequency includes anharmonicity, which a harmonic one leaves out, and a mode that the measurement doesn't see can lie higher."], "ground_state": {"method": "r²SCAN", "program": "dft", "energy_above_hull_meV_per_atom": 0, "magnetic_order": "none"}, "notes_on_the_results": {"notes": ["By symmetry, the optical modes are A1g + B1g + B2g + 2Eg, seen in Raman spectra alone; 2A2u + 4Eu, seen in infrared spectra alone; and 2A2g + 2B1u, seen in neither.", "The Born charges, as means over directions and each element's atoms, are 1.15 for K, 0.92 for H and −1.04 for F. A line's dipole needn't follow from the mean Born charges, since their principal values run from 0.33 to 2.05 for H and from −1.52 to −0.76 for F.", "A proton lies in a short hydrogen bond, which harmonic vibrations describe poorly."]}, "run_times": {"this_property": ["r²SCAN DFPT Γ-point phonons, permittivity and Born charges with their ground state (8 atoms, 5×5×5 k-mesh, further k-points of its own for the field's response): 14 s on 16 vCPUs (AMD EPYC)."]}}